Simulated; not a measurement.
{"formula": "CdReO4Cl", "space_group": "C2/m", "property": "refractive index and optical absorption", "method": {"name": "r²SCAN by independent particles, moved to HSE06's gap, without excitons, local fields, phonons or spin–orbit coupling", "program": "dft", "known_error": "In our tests on 54 crystals with direct gaps over 1.2 eV, it missed the refractive index measured below the gap by 3% on average, while Abbe numbers were about a quarter too high, and absorption near the edge was often only half the measured."}, "notes": ["If p, d or f levels of Re form a band edge, spin–orbit coupling mixes them, which can brighten a weak or forbidden transition, though not one that parity forbids.", "The onsets share the error of HSE06's gap. In our tests on 35 oxides of early transition metals to which it gave over 4 eV, HSE06's gap was always wider than the measured one, mostly an edge of absorption, by 1.0 eV on average.", "Coordinates of k are in the reciprocal axes of the conventional cell.", "The remaining notes are on the crystal's structure and ground state.", "The gap in r²SCAN is typically 20 to 30% too narrow, by our tests."], "structure": {"cell": {"a": 9.2, "b": 7.347, "c": 9.823, "beta": 119.72}, "sites": [["Cd", "4i", 0.1584, 0, 0.1992], ["Re", "4i", 0.3564, 0, 0.6578], ["O", "4i", 0.2079, 0, 0.4606], ["O", "4i", 0.4468, 0, 0.3236], ["O", "8j", 0.17, 0.3088, 0.2549], ["Cl", "4i", 0.157, 0, 0.9406]], "relaxed_in": "r²SCAN", "starting_structure": "a calculated one from the Alexandria database"}, "values": {"refractive_index_at_long_wavelengths": 1.82, "electronic_permittivity": 3.3, "refractive_index_at_589_nm": 1.86, "refractive_index_at_589_nm_by_polarisation": {"along b": 1.84, "at 4° from a": 1.86, "nearly perpendicular to the ab plane": 1.87}, "birefringence_at_long_wavelengths": 0.032, "birefringence_at_589_nm": 0.034, "abbe_number": 28, "onset_of_direct_absorption_at_1_per_μm_eV": 4.51, "onset_above_band_gap_eV": 0.16, "onset_of_direct_absorption_at_10_per_μm_eV": 5.56, "direct_absorption_at_589_nm_per_μm": 0, "efficiency_of_an_ideal_solar_cell_0.5_μm_thick_by_direct_absorption_percent": 0.0}, "ground_state": {"method": "r²SCAN", "program": "dft", "energy_above_hull_meV_per_atom": 11, "magnetic_order": "none"}, "notes_on_the_results": {"notes": ["Every transition is moved up by 0.91 eV, which makes the least direct gap 4.39 eV, as in HSE06. The band gap in HSE06 is 4.35 eV, and without phonons nothing is absorbed between the two.", "The transition across r²SCAN's least direct gap, at a point near k = (0.79, 0, −0.17), is forbidden or nearly so: its Kane energy 2|p|²/m is under 0.01 eV. The first transition at that point whose mean Kane energy is 1 eV or more lies 1.85 eV higher.", "The polarisations' onsets lie close together: their spread, from where one reaches 1 per μm to where all do, is 0.07 eV.", "Up to 11 eV, the mean ε₂, smoothed by 0.1 eV, has peaks of 5.8 at 6.2 eV, 3.5 at 7.0 eV, 4.7 at 8.3 eV and 3.8 at 10.6 eV."]}, "run_times": {"this_property": ["HSE06 single point with band energies (14 atoms, 24 k-points, bands at 5 k-points): 30 s on 16 vCPUs (Intel Xeon).", "r²SCAN single point with independent-particle optics (14 atoms, 63 k-points, 132 bands, k·p interpolation between the k-points): 83 s on 4 vCPUs (Intel Xeon).", "r²SCAN single point with independent-particle optics (14 atoms, 63 k-points, 1 k-point for the optics, 36 empty bands): 34 s on 4 vCPUs (Intel Xeon).", "Together these used 16 vCPU-minutes."]}}